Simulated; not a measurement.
{"formula": "Pb2VO2(SeO3)2Cl", "space_group": "P2_1", "property": "relaxed structure and ground state", "method": {"name": "revPBE+D3", "program": "dft", "in_general": "The crystal is relaxed with density functional theory in a plane-wave PAW code, using revPBE+D3, with spin. That is revPBE, a GGA functional, with the D3(BJ) correction for dispersion forces. DFT starts from a learned potential's guess (PET-MAD or PET-OMat) where that lies near the starting structure, and from the starting structure too where the guess goes far. A few collinear magnetic orders are tried wherever a moment survives, and the relaxation keeps the starting symmetry unless such an order lowers it. All this is at 0 K, for perfectly ordered crystals, without zero-point energy, spin–orbit coupling or a Hubbard U.", "caveats": ["Spin–orbit coupling, which is left out, may narrow or close this gap. In our tests on 186 insulators with lead, pooled over methods from PBE and r²SCAN to hybrids and G₀W₀, it took 0.3 eV off the gap in the median, and up to 1.4."]}, "caution": "Some of these results are doubtful; see the notes after them.", "structure": {"cell": {"a": 8.397, "b": 5.347, "c": 10.723, "beta": 111.17}, "sites": [["Pb", "2a", 0.1777, 0, 0.1814], ["Pb", "2a", 0.292, 0.4737, 0.5109], ["V", "2a", 0.3515, 0.4998, 0.9435], ["Se", "2a", 0.1298, 0.9861, 0.8063], ["Se", "2a", 0.4955, 0.47, 0.2737], ["Cl", "2a", 0.121, 0.9623, 0.456], ["O", "2a", 0.0828, 0.437, 0.2591], ["O", "2a", 0.1325, 0.257, 0.8955], ["O", "2a", 0.184, 0.7617, 0.9408], ["O", "2a", 0.3271, 0.3997, 0.1278], ["O", "2a", 0.3306, 0.5388, 0.7867], ["O", "2a", 0.4287, 0.7399, 0.3275], ["O", "2a", 0.447, 0.2567, 0.3771], ["O", "2a", 0.4733, 0.1785, 0.9669]], "relaxed_in": "revPBE+D3", "starting_structure": "a measured one from the Crystallography Open Database", "before_relaxation": {"space_group": "P2_1", "cell": {"a": 8.333, "b": 5.317, "c": 10.71, "beta": 111.7}, "sites": [["Pb", "2a", 0.1767, 0, 0.1829], ["Pb", "2a", 0.2927, 0.458, 0.5025], ["V", "2a", 0.3467, 0.4774, 0.9432], ["Se", "2a", 0.125, 0.9668, 0.808], ["Se", "2a", 0.4919, 0.4532, 0.2748], ["Cl", "2a", 0.1195, 0.9442, 0.4466], ["O", "2a", 0.0885, 0.4186, 0.2591], ["O", "2a", 0.1312, 0.2324, 0.8981], ["O", "2a", 0.174, 0.7419, 0.9349], ["O", "2a", 0.3269, 0.3834, 0.1282], ["O", "2a", 0.3293, 0.5123, 0.7878], ["O", "2a", 0.424, 0.7131, 0.3324], ["O", "2a", 0.4433, 0.233, 0.3738], ["O", "2a", 0.4784, 0.1561, 0.9692]]}}, "values": {"volume_Å3_per_atom": 16.04, "density_g_per_cm3": 5.82, "formation_energy_eV_per_atom": -1.304, "band_gap_eV": 1.38, "least_direct_gap_eV": 1.43, "magnetic_order": "none"}, "measured": ["Measured at an unlisted temperature: a = 8.333 Å, b = 5.317 Å, c = 10.710 Å and β = 111.70° (Cao et al., Inorganic Chemistry, 2014; COD 4340646). The relaxed volume is 1.8% larger. In the measured cell, the relaxed fractional coordinates put every atom within 0.11 Å of its measured place."], "notes_on_the_results": {"notes": ["Relaxed Pb₂VO₂(SeO₃)₂Cl: space group P2_1, 28 atoms in the primitive cell, 16.04 Å³ per atom, 5.82 g/cm³", "Neighbours: Pb1 has 9 O at 2.54 to 3.30 Å and 1 Cl at 3.15 Å [1 more O at 3.57 Å]. Pb2 has 6 O at 2.54 to 2.97 Å and 2 Cl at 2.94 and 3.05 Å [1 more Cl at 3.61 Å]. V has 6 O (2 at 1.64 to 1.73 and 4 at 1.97 to 2.16 Å, the nearest two 105° apart) [VO₆ octahedron, uneven bonds, angles 73 to 105°]. Se1 and Se2 have 3 O at 1.69 to 1.80 Å [SeO₃ trigonal pyramid]. Cl has 3 Pb (1 at 2.94, 1 at 3.05 and 1 at 3.15 Å). O1 has 1 Se at 1.69 Å and 2 Pb at 2.64 and 2.70 Å. O2, O3 and O4 have 1 Se at 1.73 to 1.80 Å, 1 V at 1.98 to 2.16 Å (Se–O–V 117 to 118°) and 1 Pb at 2.64 to 2.89 Å. O5 has 1 V at 1.64 Å and 1 Pb at 2.88 Å (V–O–Pb 166°). O6 and O7 have 1 Se at 1.72 to 1.74 Å and 3 Pb at 2.54 to 2.97 Å. O8 has 2 V at 1.73 and 1.97 Å (149° apart). The shortest Pb–Se distance is 3.54 Å and V–V 3.56 Å.", "DFT ends in this structure both from the starting structure and from a learned potential's guess.", "Formation energy: −1.304 eV per atom, from fcc Pb (space group Fm-3m), bcc V (space group Im-3m), trigonal Se (space group P3_121), Cl₂ molecules and O₂ molecules.", "D3's coefficients for Pb aren't steady in this crystal. As its lengths go from 85% to 102%, their change moves D3's energy by 16.3 meV per atom, by the program s-dftd3. In our tests of HSE06+D3, crystals in which it moved by over 8 meV per atom typically came out 2% larger in volume than in r²SCAN+rVV10, and others 3% smaller. So this cell and its energy may be false.", "Magnetism: no moments survive from a start with parallel spins.", "Band gap (revPBE+D3): 1.38 eV, indirect, from a point near k = (0, 0.35, 0.5) to Γ. The least direct gap is 1.43 eV, at the zone-boundary point k = (0, 0, 0.5). Spin–orbit coupling, which is left out, may narrow or close this gap. In our tests on 186 insulators with lead, pooled over methods from PBE and r²SCAN to hybrids and G₀W₀, it took 0.3 eV off the gap in the median, and up to 1.4. Here k is in the reciprocal axes of the conventional cell."], "on_the_method": {"caveats": ["D3's coefficients for Pb aren't steady in this crystal. As its lengths go from 85% to 102%, their change moves D3's energy by 16.3 meV per atom, by the program s-dftd3. In our tests of HSE06+D3, crystals in which it moved by over 8 meV per atom typically came out 2% larger in volume than in r²SCAN+rVV10, and others 3% smaller. So this cell and its energy may be false.", "D3's coefficients change steeply with this crystal's size, which may have given it a false cell, energy, modulus or magnetic order."]}}, "run_times": {"this_calculation": ["The learned potential PET-OMat, first guess at the structure, which DFT may not use (28 atoms): 10 s on 4 vCPUs (Intel Xeon).", "revPBE+D3 single point, 2 runs (28 atoms, 24 k-points, spin-polarised): 29 to 71 s each on 4 vCPUs.", "revPBE+D3 relaxation, 2 runs (28 atoms): 30 s (24 k-points, 16 steps) and 32 s (96 k-points, 3 steps) on 16 vCPUs (AMD EPYC).", "revPBE+D3 relaxation, 2 runs (28 atoms, 12 k-points): 31 s (11 steps) and 39 s (6 steps) on 4 vCPUs.", "revPBE+D3 single point with band energies (28 atoms, 24 k-points, bands at 58 k-points): 14 s on 16 vCPUs (AMD EPYC).", "revPBE+D3 single point with band energies (28 atoms, 24 k-points, bands at 20 k-points): 61 s on 4 vCPUs (Intel Xeon).", "s-dftd3, D3 dispersion energies at several volumes (28 atoms): 1 s on 4 vCPUs (AMD EPYC).", "Together these used 36 vCPU-minutes."]}}